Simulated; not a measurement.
{"formula": "ZnSnO3", "space_group": "R-3", "property": "point defect", "of": {"defect": "Zn vacancy"}, "method": {"name": "r²SCAN supercell at one k-point, searched from several starting structures in PBEsol, corrected for its size, and set against HSE06's band edges", "program": "VASP 6.6.1, with our DFT code for the band edges and the permittivity, and pydefect 0.10.1 for the correction", "known_error": "This sort of defect wasn't checked systematically, but donors' levels deeper than 0.1 eV were 0.4 eV from measured ones on average, and anion vacancies' 0.6 eV, and localised holes were up to 0.8 eV too deep; formation energies were 0.5 eV off for Schottky and Frenkel pairs, nearly all in halides, and a like calculation of neutral oxygen vacancies was 0.8 eV off."}, "notes": ["Charges from +4 to −2 were calculated, in a supercell of 80 atoms whose images lie 10.6 Å apart. There, at one mean-value k-point, away from Γ, VASP relaxed 37 defect structures with PBEsol, and then, with r²SCAN, the best at each charge that the defect held. A relaxation stops, often at its first step in the second functional, once it is predicted to gain under 4 meV more in the first or 8 meV in the second, and that gain is counted. One that runs out of steps may have up to 50 meV left. The size correction (after Kumagai and Oba) uses a static permittivity of 11.8 to 17.7 by axis.", "The remaining notes are on the crystal's structure and ground state.", "A real form can lie above another if it is made at high pressure or temperature. DFT can also misrank two forms, as r²SCAN puts rutile above anatase, and hcp Co above bcc.", "The gap of an oxide of Zn, Cd, In or tetravalent Sn in r²SCAN is often half the real one."], "caution": "Some of these results are doubtful; see the notes after them.", "values": {"host_band_gap_eV": 3.35, "stable_charges": null, "transition_levels": [{"charges": "+4/+3", "above_valence_band_eV": 0.13, "below_conduction_band_eV": 3.22}, {"charges": "+3/+2", "above_valence_band_eV": 0.77, "below_conduction_band_eV": 2.59}, {"charges": "+2/+1", "above_valence_band_eV": null, "below_conduction_band_eV": null}, {"charges": "+1/-1", "above_valence_band_eV": null, "below_conduction_band_eV": null}, {"charges": "-1/-2", "above_valence_band_eV": 1.42, "below_conduction_band_eV": 1.94, "kind": "hole localised at the defect"}], "formation_energy_with_fermi_level_at_valence_band_top_eV": {"+4": 1.87, "+3": 2.0, "+2": 2.77, "+1": null, "0": 5.0, "-1": 5.99, "-2": 7.41}, "formation_energy_with_fermi_level_in_mid_gap_eV": 4.06, "growth_for_these_energies": {"favours_the_defect": "most", "chemical_potentials_from_elements_at_0_K_eV": {"Zn": -2.17}, "in_equilibrium_with": ["the phases into which the crystal would decompose, in its place", "O₂ gas at 1000 K and 1 bar", "solid ZnO from the Materials Project"]}, "opposite_growth": {"chemical_potentials_from_elements_at_0_K_eV": {"Zn": -0.47}, "in_equilibrium_with": ["the phases into which the crystal would decompose, in its place", "elemental Sn", "solid SnO₂ from the Materials Project", "solid ZnO from the Materials Project"], "adds_to_formation_energy_eV": 1.7}, "unpaired_electrons": {"+4": 0, "+3": 1, "+2": 2, "-1": 1, "-2": 0}, "capture_of_a_carrier": {"charge_before": -1, "captures": "electron", "zero_phonon_line_eV": 1.93, "relaxation_energy_eV": 1.03, "mean_phonon_energy_meV": 54, "huang_rhys_factor": 19.1, "classical_barrier_to_nonradiative_capture_eV": 0.2, "emission_peak_if_radiative_eV": 0.91, "emission_width_at_300_K_eV": 0.63}}, "structure": {"cell": {"a": 5.3, "c": 14.058}, "sites": [["Zn", "6c", 0, 0, 0.1351], ["Sn", "6c", 0, 0, 0.3503], ["O", "18f", 0.0074, 0.3061, 0.2519]], "relaxed_in": "r²SCAN", "starting_structure": "a calculated one from the Materials Project"}, "ground_state": {"method": "r²SCAN", "program": "our DFT code", "energy_above_hull_meV_per_atom": 55, "magnetic_order": "none"}, "notes_on_the_results": {"notes": ["Aligned by the mean electrostatic potential, HSE06's valence-band top lies 0.91 eV below r²SCAN's, and its conduction-band bottom 0.24 eV above r²SCAN's, whose gap is 2.21 eV with the supercell's settings. These values leave out spin–orbit coupling, which hardly changes the ground state's gap. Unless it is said below, a deep level stays put while those edges move, so its depth changes by that edge's shift.", "The level (+1/−1) isn't given: a further electron may well be held like the one before it, but this method can't show how deeply. Whatever that state's energy, the charges +2 and 0 cross 1.11 eV above the valence-band top and 2.24 eV below the conduction-band bottom. At the level (−1/−2) the hole is localised on a single O (one with 2 Sn and 1 Zn neighbours). Its energy is taken from the orbital that it empties, in the distorted cell with that orbital filled, since r²SCAN would spread it out, and moves with the valence-band top from r²SCAN to HSE06.", "At a charge of −2, its 6 nearest O (at first 2.03 to 2.29 Å away) move about 0.1 Å outwards. At a charge of +2, with two unpaired electrons and 92% of the atoms' spin on two O, one O atom nearby moves 1.3 Å towards the site, and then has 1 O at 1.23 Å, while one other O atom moves 1.0 Å towards the site. At a charge of +3, with one unpaired electron and 71% of the atoms' spin on two O, one O atom nearby moves 2.1 Å, into the empty site, and then has 2 O at 1.33 to 1.42 Å. At a charge of +4, one O atom nearby moves 2.2 Å, into the empty site, and then has 2 O at 1.36 to 1.47 Å, while one other O atom moves 1.4 Å, and 4 atoms have between them formed 3 O–O bonds of 1.36 to 1.51 Å. At a charge of −1 the defect has the localised hole. 78% of its orbital is on one O. The O's 2 bonds to Sn, of 1.98 to 2.04 Å, lengthen by between 0.10 and 0.13 Å, and its bond to Zn, of 2.12 Å, lengthens by 0.12 Å.", "At a charge of 0 it or the atoms near it can rearrange, but the best such structure that was found misses being stable by 0.08 eV where it comes nearest: its 6 nearest O (at first 2.03 to 2.29 Å away) move by up to 0.2 Å outwards and 0.3 Å inwards, and two O have formed a bond of 1.51 Å.", "These energies put the crystal 55 meV per atom above its competing phases of other formulas, so it is taken as level with them, which narrows the chemical potentials' range or fixes them.", "At a charge of −1 the defect can capture an electron from the conduction-band bottom, which frees 1.93 eV. The atoms then move, by 2.6 amu^½ Å in mass-weighted distance, and give 1.03 eV to phonons, so the emission peaks at 0.91 eV. Of that relaxation, 0.32 eV is the correction for the cell's size, mostly for the ions' polarisation beyond it. The motion and its forces are only those within the cell. By the forces that set off that motion, the phonons' mean energy is 54 meV, and so the Huang–Rhys factor is 19. That makes the band 0.55 eV wide at half its height in the cold, and 0.63 eV at 300 K. The two states' parabolas cross 0.20 eV up, which is the classical barrier to capture without light. Any error in HSE06's gap passes into these energies. Stiff modes rule the phonons' mean energy, so the Huang–Rhys factor is a lower bound. In our tests in GaN, this method's emission peaks were 0.15 to 0.9 eV too low.", "At a charge of 0 or above, the vacancy's holes can bond the anions around it in many ways. So further starting structures brought those anions together, or moved one towards the empty site. The most promising new structures, if any, were also relaxed in r²SCAN, and count where it finds them clearly lower. A still lower one isn't ruled out. That near the valence-band top, and at so high a charge, (+4/+3) may not lie in the gap at all, given the error of the correction for the cell's size.", "These further numbers aren't settled. A state at a charge of +1 isn't counted, since this method can't put a further, loosely held hole on the same footing as the trapped first one. If it is counted, then by r²SCAN's own states, at +4, +3, +2, +1, 0, −1 and −2, without the trapped one, the metastable (+2/+1) lies 1.18 eV above the valence-band top.", "There is only a bound on the energy at a charge of +1, so the levels on either side aren't settled. With the Fermi level at the valence-band top, Sn on Zn's site and a distant vacancy of Sn together cost 3.0 eV less, so there this vacancy may turn into such a pair. By this method a hole also traps itself in the perfect crystal, by 0.32 eV, so no more than the rest of its depth binds it to the defect.", "These numbers aren't settled, and are only for information. The charges that came out stable are +4, +3, +2, −1 and −2. With the Fermi level at the valence-band top, the formation energy came out at 6.06 eV or less at a charge of +1. A bound isn't a run's energy, but that of the next charge with a weakly bound carrier added. Counted from the valence-band top, the runs put the level (+2/−1) at 1.07 eV.", "O₂ is taken as no richer than at 1000 K and 1 bar, and all else is at 0 K. No growth is in equilibrium with so unstable a crystal. Its own atoms' chemical potentials are on average 0.06 eV higher than those that are used, and one element's may be many times that, which would shift the formation energies, but not the levels.", "The size correction reaches 1.5 eV, so the energy at a charge of +4 is less sure. The level (+4/+3) lies inside r²SCAN's own valence band, and would leave the gap if it moved with that edge to HSE06's. The level (+3/+2) lies inside r²SCAN's own valence band, and would leave the gap if it moved with that edge to HSE06's. By this method, the last hole at a charge of +4 is bound hardly more deeply, if at all, than one that traps itself in the perfect crystal, which gains 0.32 eV with its self-interaction avoided. So it may belong or pass to the host, and that charge may not be stable. Each charge's spin was chosen at a k-point that splits degenerate levels, and in PBEsol unless another came close there, so a higher one may be the true one. Only the nearest neighbours are listed, so longer bonds may be left out. HSE06 often makes so wide a gap too narrow, by a few tenths of an eV or, in the widest, by over 2 eV, so levels may lie further from one edge or both than is given, and one just inside the true gap may be missed. The edges' error also passes into the formation energies of charged states, and of those with a shallow or localised carrier.", "The remaining notes are on the crystal's structure and ground state.", "Another structure of this formula, one from the Materials Project in space group R3c, lies 23 meV per atom below the crystal."]}, "run_times": {"this_property": ["Our DFT code, r²SCAN single point (10 atoms, 98 k-points): 5 s on 4 vCPUs (AMD EPYC).", "Our DFT code, HSE06 single point with band energies (10 atoms, 98 k-points, bands at 1 k-point): 27 s on 16 vCPUs (AMD EPYC).", "Our DFT code, r²SCAN single point with band energies (10 atoms, 196 k-points, bands at 4 k-points): 8 s on 4 vCPUs (AMD EPYC).", "Our DFT code, r²SCAN DFPT Γ-point phonons, permittivity and Born charges with their ground state (10 atoms, 5×5×5 k-mesh, further k-points of its own for the field's response): 19 s on 16 vCPUs (AMD EPYC).", "pydefect, finite-size charge corrections, 43 runs: 2 to 4 s each on 4 vCPUs, summing to 93 s.", "Its runs, timed or not, include those on the perfect crystal, and any on an element, but not those behind its hull of competing phases."]}}